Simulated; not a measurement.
{"formula": "Ca2Au2GaAl3", "space_group": "Cm", "property": "plasma frequency and Fermi velocity", "method": {"name": "r²SCAN", "program": "The DFT code and BoltzTraP2 26.3.1", "known_error": "In our tests on 28 metals, its plasma frequencies missed the measured ones by 13% in the median and were mostly too high, most of all in the magnets Fe and FeSn, at 1.7 and 2.6 times the measured."}, "notes": ["BoltzTraP2 interpolated the bands from 946 irreducible k-points. The sums over the Fermi surface are at 300 K, without spin–orbit coupling. The plasma frequency is Drude's, unscreened. All electrons are taken to have one mean free path λ, which isn't calculated. Correlations that make electrons heavier are left out."], "structure": {"cell": {"a": 10.375, "b": 4.388, "c": 6.982, "beta": 90.44}, "sites": [["Ca", "2a", 0, 0, 0], ["Ca", "2a", 0.1504, 0, 0.5071], ["Au", "2a", 0.2841, 0, 0.0027], ["Au", "2a", 0.863, 0, 0.503], ["Ga", "2a", 0.4478, 0, 0.7], ["Al", "2a", 0.4357, 0, 0.3123], ["Al", "2a", 0.7154, 0, 0.1986], ["Al", "2a", 0.7159, 0, 0.8102]], "relaxed_in": "r²SCAN", "starting_structure": "a calculated one from the Open Quantum Materials Database"}, "values": {"plasma_frequency_eV": 4.34, "rms_fermi_velocity_1e5_m_per_s": 7.2, "resistivity_times_mean_free_path_1e-16_ohm_m2": 20.2, "lowest_plasma_frequency_eV": 3.49, "highest_plasma_frequency_eV": 5.33, "resistivity_times_mean_free_path_along_best_axis_1e-16_ohm_m2": 14.0, "resistivity_times_mean_free_path_along_worst_axis_1e-16_ohm_m2": 30.5}, "ground_state": {"method": "r²SCAN", "program": "dft", "energy_above_hull_meV_per_atom": 44, "magnetic_order": "none"}, "notes_on_the_results": {"notes": ["The plasma frequency is 5.33 eV along b, 4.01 along a and 3.49 along c, with a root mean square of 4.34. On their own k-mesh, these sums have 0.28 states per eV and atom at the Fermi level.", "The resistivity times λ is 14.0 × 10⁻¹⁶ Ω m² along b, 22.5 along a and 30.5 normal to the ab plane, with a harmonic mean of 20.2."]}, "run_times": {"this_property": ["r²SCAN single point with band energies, 5 runs (8 atoms, 288 k-points): from 13 s (bands at 148 k-points) to 23 s (bands at 946 k-points) on 16 vCPUs (AMD EPYC), summing to 88 s.", "BoltzTraP2, band interpolation and Boltzmann transport, 3 runs (8 atoms, 4 bands): from 10 s (148 irreducible k-points) to 15 s (946 irreducible k-points) on 4 vCPUs (AMD EPYC), summing to 38 s.", "Together these used 26 vCPU-minutes."]}}